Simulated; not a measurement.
{"formula": "Ti4Cu2Ga5", "space_group": "P2/m", "property": "magnetic moments under pressure", "method": {"name": "r²SCAN, from cells of slightly less and more volume with the shape and atoms relaxed, at 0 K", "program": "dft", "known_error": "In our tests of r²SCAN on three strongly magnetic metals, the net moment's fall with pressure was within 12% of the measured one in two of them, but three times too small in YFe₂, and in 29 crystals whose d ln m/d ln V was 1 or more, another meta-GGA found no magnetic order in half, and typically differed by a factor of two in the rest."}, "caution": "The crystal's structure or ground state is in some doubt; see the notes after the results.", "structure": {"cell": {"a": 6.67, "b": 2.836, "c": 8.757, "beta": 94.05}, "sites": [["Ti", "2m", 0.221, 0, 0.5558], ["Ti", "2m", 0.3362, 0, 0.1106], ["Cu", "2n", 0.4417, 0.5, 0.3664], ["Ga", "1b", 0, 0.5, 0], ["Ga", "2n", 0.0724, 0.5, 0.2996], ["Ga", "2n", 0.3124, 0.5, 0.8329]], "relaxed_in": "r²SCAN", "starting_structure": "a calculated one from the Alexandria database"}, "values": {"log_moment_slope_with_log_volume": 3.41, "hydrostatic_bulk_modulus_GPa": 123}, "ground_state": {"method": "r²SCAN", "program": "dft", "energy_above_hull_meV_per_atom": 54, "magnetic_order": "antiferromagnetic"}, "notes_on_the_results": {"notes": ["With 2% less and more volume (steps of 0.02 in ln V), and the shape and atoms relaxed, in the same magnetic order, the pressure changes by +2.56 and −2.36 GPa, which is a bulk modulus of 123 GPa. Each 1% of volume changes a by 0.29%, b by 0.42% and c by 0.29%, and the angles too.", "The integral of the spin density's size, which is 0.15 μB per atom, changes by −7.57% when squeezed and by +6.05% when stretched, so d ln m/d ln V is 3.41.", "The remaining notes are on the crystal's structure and ground state.", "Only some starts reach its moments, and DFT often gives such a metal moments that the real one lacks, so this one's may not be real."]}, "run_times": {"this_property": ["r²SCAN relaxation in a fixed cell, 7 runs (22 atoms, 270 k-points, spin-polarised): from 50 s (3 steps) to 3.0 min (4 steps) on 16 vCPUs, summing to 13 min."]}}